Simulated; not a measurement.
{"material": "amorphous La₀.₆Mg₀.₄O₀.₇₉N₀.₃₄ on GaN", "family": "amorphous insulators on GaN and silicon carbide", "design": {"channel": "GaN", "host": "La", "guest": "Mg", "share": 0.4, "nitrogen": 0.3}, "what": "one cell of amorphous La₀.₆Mg₀.₄O₀.₇₉N₀.₃₄", "formula": "La28Mg19N16O37", "method": "Quenched from the melt with the learned potential PET-MAD, which also gave the vibrations, and relaxed with its cell in r²SCAN (our DFT code). The gap with vibrations is from one snapshot, so its difference from the gap at rest is noisy. A gap is at Γ. It passes over one filled level for every 20 anions, and up to as many empty ones that are spread over fewer than ten atoms. The optical permittivity is from r²SCAN in VASP.", "check_against_measurements": {"summary": "Barriers for holes were compared with 18 photoemission values from three groups, mostly of simple oxides on GaN. A change of insulator within one group's values was 0.63 eV off, against 1.03 eV for predicting no change, but among the metal oxides alone it was hardly better than predicting no change. Barriers for electrons failed the same check (1.6 eV off, no better than no change), and oxynitrides, the interface's own dipole and the other properties are unchecked.", "properties": {"barrier for holes": {"bar": "missed, with an error in a change of 0.63 eV, where 0.5 was allowed and predicting no change gives 1.03", "least_change_taken_as_resolved": "0.65 eV"}}, "failed": {"barrier for electrons": "an error in a change of 1.63 eV, against a bar of 0.50 and 1.60 for predicting no change"}}, "known_limit": "Against 12 measured cases on GaN and SiC, ten of this method's conduction edges were within about 0.8 eV, as often high as low. MgO's was about 3 eV too low, and that of an oxide of Al and Ti 1.5 eV too high. So a change in the barrier for electrons between insulators was no better than predicting none.", "caveats": ["By our own rule, a cell is partly crystallised if its cations' strongest Bragg peak is over half a perfect crystal's. Glassy ones have 0.15 to 0.4 of it, and some lie between.", "The hybrid's gaps of these glasses can miss those of real films by about 2 eV either way. Silica's is 9.9 eV against a measured 8.9 (Afanas'ev and Stesmans, 2000), and MgO's barriers on GaN are 2.3 eV for holes and 0.1 for electrons, against a measured 1.2 and 2.8 (Supardan and colleagues, 2019)."], "quench_ps": 13.8, "partly_crystallised": false, "density_g_cm3": 5.0, "optical_permittivity_zz": 4.419, "gap_ev": {"r2scan": 2.113, "hse06": 2.791, "dielectric_dependent_pbe0": 3.332, "dielectric_dependent_pbe0_with_vibrations": 2.935}, "cations": {"La": {"anions_around": 5.357, "median_bond_angstrom": 2.451}, "Mg": {"anions_around": 3.947, "median_bond_angstrom": 2.024}}, "largest_force_left_ev_angstrom": 0.048, "structure_from_learned_potential": {"lattice_angstrom": [[11.963, 0.0, 0.0], [0.0, 11.963, 0.0], [0.0, 0.0, 11.963]], "sites_fractional": [["Mg", 0.3555, 0.1935, 0.8851], ["Mg", 0.7307, 0.6254, 0.18], ["O", 0.9205, 0.1949, 0.2132], ["La", 0.7765, 0.8352, 0.5557], ["La", 0.3554, 0.6789, 0.7401], ["O", 0.4324, 0.2629, 0.5196], ["Mg", 0.6783, 0.6048, 0.4234], ["La", 0.143, 0.8756, 0.0378], ["O", 0.8894, 0.9748, 0.6445], ["O", 0.4594, 0.9177, 0.165], ["La", 0.2595, 0.9917, 0.653], ["N", 0.7955, 0.6548, 0.0233], ["Mg", 0.9516, 0.9406, 0.7889], ["La", 0.9695, 0.6347, 0.961], ["N", 0.2542, 0.5011, 0.8088], ["Mg", 0.1322, 0.5356, 0.6924], ["N", 0.9733, 0.796, 0.4875], ["Mg", 0.7644, 0.4666, 0.0086], ["O", 0.0481, 0.299, 0.7791], ["O", 0.6334, 0.5148, 0.9047], ["La", 0.9225, 0.8334, 0.2898], ["La", 0.5825, 0.1101, 0.5172], ["Mg", 0.8122, 0.0912, 0.7269], ["N", 0.2596, 0.1586, 0.7425], ["O", 0.4389, 0.3282, 0.83], ["O", 0.7533, 0.4492, 0.1788], ["N", 0.2243, 0.2418, 0.9951], ["O", 0.6481, 0.0806, 0.7046], ["La", 0.2914, 0.1641, 0.4144], ["O", 0.1802, 0.0253, 0.2681], ["La", 0.6275, 0.5536, 0.7018], ["N", 0.497, 0.104, 0.9211], ["La", 0.6214, 0.8469, 0.2786], ["O", 0.7116, 0.214, 0.4081], ["La", 0.3125, 0.8871, 0.3008], ["La", 0.4012, 0.5884, 0.4224], ["La", 0.4972, 0.1012, 0.1134], ["Mg", 0.7922, 0.0987, 0.2958], ["Mg", 0.4466, 0.7702, 0.0832], ["La", 0.8737, 0.3815, 0.7839], ["O", 0.0305, 0.5202, 0.3368], ["O", 0.4009, 0.1988, 0.2629], ["Mg", 0.044, 0.1175, 0.3021], ["La", 0.9257, 0.5842, 0.5285], ["La", 0.5386, 0.9439, 0.8132], ["La", 0.0392, 0.2491, 0.5761], ["O", 0.6549, 0.8248, 0.9013], ["O", 0.9008, 0.3825, 0.4791], ["O", 0.9242, 0.0252, 0.3742], ["N", 0.4419, 0.5321, 0.6158], ["N", 0.0299, 0.7621, 0.1255], ["O", 0.2245, 0.7267, 0.3794], ["O", 0.9435, 0.7945, 0.8514], ["N", 0.4351, 0.6768, 0.9341], ["N", 0.6318, 0.9331, 0.466], ["O", 0.6717, 0.1607, 0.1731], ["O", 0.5872, 0.7038, 0.1358], ["La", 0.1562, 0.625, 0.2266], ["La", 0.8207, 0.1684, 0.0444], ["O", 0.3772, 0.0002, 0.4653], ["N", 0.418, 0.8631, 0.6771], ["La", 0.1377, 0.4088, 0.9331], ["O", 0.9713, 0.5399, 0.7218], ["N", 0.7667, 0.7135, 0.3267], ["N", 0.7499, 0.639, 0.5744], ["Mg", 0.1457, 0.425, 0.4078], ["Mg", 0.4781, 0.8697, 0.5182], ["Mg", 0.7705, 0.3038, 0.5378], ["O", 0.2712, 0.4724, 0.3193], ["Mg", 0.6233, 0.6754, 0.9691], ["Mg", 0.9906, 0.9726, 0.5138], ["O", 0.1209, 0.0744, 0.5274], ["O", 0.462, 0.77, 0.3879], ["O", 0.1653, 0.7365, 0.9107], ["O", 0.1168, 0.9442, 0.7884], ["O", 0.8632, 0.2267, 0.6534], ["O", 0.1518, 0.4219, 0.5696], ["O", 0.2348, 0.5156, 0.0735], ["La", 0.9105, 0.3771, 0.2859], ["La", 0.5976, 0.3443, 0.2585], ["O", 0.9353, 0.439, 0.968], ["N", 0.66, 0.3689, 0.6506], ["Mg", 0.1309, 0.7519, 0.5058], ["N", 0.5673, 0.4831, 0.3891], ["La", 0.325, 0.3628, 0.6768], ["O", 0.4664, 0.3665, 0.1143], ["La", 0.8079, 0.8606, 0.9996], ["La", 0.6085, 0.2472, 0.8125], ["Mg", 0.2748, 0.6533, 0.9883], ["La", 0.4475, 0.4758, 0.9555], ["N", 0.8836, 0.0552, 0.8927], ["O", 0.7511, 0.3081, 0.9334], ["O", 0.1121, 0.2679, 0.3642], ["O", 0.2802, 0.763, 0.1245], ["La", 0.288, 0.332, 0.1728], ["Mg", 0.5353, 0.3947, 0.5319], ["O", 0.7847, 0.9488, 0.1843], ["Mg", 0.0928, 0.7784, 0.7749], ["La", 0.1053, 0.1374, 0.865], ["O", 0.1652, 0.6962, 0.6527]]}, "structure_after_r2scan": {"lattice_angstrom": [[12.595, -0.174, -0.01], [-0.174, 11.576, -0.069], [-0.01, -0.069, 11.772]], "sites_fractional": [["Mg", 0.373, 0.1834, 0.8784], ["Mg", 0.727, 0.6432, 0.1747], ["O", 0.8947, 0.2131, 0.2292], ["La", 0.7817, 0.857, 0.5299], ["La", 0.3572, 0.6744, 0.7403], ["O", 0.4415, 0.2783, 0.5061], ["Mg", 0.6847, 0.6228, 0.4214], ["La", 0.127, 0.8758, 0.048], ["O", 0.9017, 0.9875, 0.6391], ["O", 0.4651, 0.9249, 0.1611], ["La", 0.2629, 0.9701, 0.6487], ["N", 0.7879, 0.637, 0.0085], ["Mg", 0.9596, 0.9412, 0.7845], ["La", 0.9678, 0.6241, 0.9739], ["N", 0.2609, 0.4939, 0.7974], ["Mg", 0.1371, 0.5229, 0.6864], ["N", 0.9811, 0.7944, 0.4777], ["Mg", 0.7378, 0.4625, 0.0185], ["O", 0.0581, 0.2812, 0.7779], ["O", 0.6089, 0.491, 0.9225], ["La", 0.9276, 0.8435, 0.2692], ["La", 0.577, 0.1269, 0.5309], ["Mg", 0.8127, 0.0917, 0.7288], ["N", 0.2772, 0.1417, 0.7392], ["O", 0.4448, 0.3255, 0.824], ["O", 0.7448, 0.4637, 0.1905], ["N", 0.2504, 0.2484, 0.9881], ["O", 0.6551, 0.087, 0.7099], ["La", 0.2863, 0.1763, 0.437], ["O", 0.0702, 0.9941, 0.1918], ["La", 0.6349, 0.5814, 0.7123], ["N", 0.5093, 0.1037, 0.926], ["La", 0.633, 0.8805, 0.2597], ["O", 0.7004, 0.2397, 0.4258], ["La", 0.33, 0.903, 0.2956], ["La", 0.4083, 0.597, 0.4199], ["La", 0.492, 0.1186, 0.1185], ["Mg", 0.7833, 0.1299, 0.3316], ["Mg", 0.4477, 0.773, 0.0855], ["La", 0.8956, 0.3646, 0.8185], ["O", 0.0454, 0.5303, 0.3496], ["O", 0.3325, 0.1294, 0.2573], ["Mg", 0.0197, 0.124, 0.2861], ["La", 0.9247, 0.5953, 0.5471], ["La", 0.5465, 0.9413, 0.8065], ["La", 0.0245, 0.2441, 0.5734], ["O", 0.6461, 0.776, 0.8447], ["O", 0.8965, 0.3938, 0.4719], ["O", 0.9086, 0.0368, 0.3861], ["N", 0.4482, 0.545, 0.6191], ["N", 0.0341, 0.7362, 0.1359], ["O", 0.2379, 0.7411, 0.3813], ["O", 0.9469, 0.786, 0.8467], ["N", 0.4298, 0.6695, 0.9397], ["N", 0.6314, 0.9543, 0.4592], ["O", 0.6633, 0.1276, 0.2042], ["O", 0.5928, 0.721, 0.1233], ["La", 0.1708, 0.6266, 0.2323], ["La", 0.8109, 0.1324, 0.0602], ["O", 0.3746, 0.009, 0.4724], ["N", 0.4252, 0.867, 0.6738], ["La", 0.153, 0.4141, 0.9339], ["O", 0.987, 0.5273, 0.737], ["N", 0.7598, 0.7403, 0.3209], ["N", 0.7557, 0.6561, 0.5758], ["Mg", 0.1468, 0.4202, 0.4062], ["Mg", 0.4839, 0.88, 0.5103], ["Mg", 0.7711, 0.3276, 0.5522], ["O", 0.2765, 0.466, 0.3289], ["Mg", 0.6037, 0.6622, 0.9653], ["Mg", 0.9992, 0.9705, 0.5089], ["O", 0.1268, 0.0747, 0.5214], ["O", 0.4629, 0.7865, 0.3711], ["O", 0.1532, 0.7087, 0.9157], ["O", 0.1189, 0.9353, 0.7911], ["O", 0.8583, 0.241, 0.6628], ["O", 0.1555, 0.3967, 0.5682], ["O", 0.2512, 0.5119, 0.0782], ["La", 0.9133, 0.406, 0.2737], ["La", 0.607, 0.3556, 0.2749], ["O", 0.9737, 0.4219, 0.0008], ["N", 0.6583, 0.3869, 0.6602], ["Mg", 0.1302, 0.745, 0.4942], ["N", 0.5702, 0.5027, 0.3914], ["La", 0.3323, 0.3589, 0.6746], ["O", 0.4611, 0.335, 0.1414], ["La", 0.793, 0.8389, 0.9548], ["La", 0.6179, 0.2669, 0.8229], ["Mg", 0.2762, 0.6604, 0.9929], ["La", 0.43, 0.4594, 0.9693], ["N", 0.8706, 0.0436, 0.8895], ["O", 0.7593, 0.305, 0.9541], ["O", 0.114, 0.2625, 0.3421], ["O", 0.2819, 0.7755, 0.125], ["La", 0.2771, 0.3106, 0.181], ["Mg", 0.5417, 0.4142, 0.5395], ["O", 0.7956, 0.9337, 0.1346], ["Mg", 0.0913, 0.7619, 0.7782], ["La", 0.1345, 0.1308, 0.865], ["O", 0.1635, 0.6908, 0.6455]]}, "run_times": ["r²SCAN and HSE06 on the channel's crystal in our DFT code (4 atoms): 11 s on 16 vCPUs (Intel Xeon).", "melt, quench and vibrations of the glass with PET-MAD, 6 runs (100 atoms): 1,719 to 1,904 s each on 4 vCPUs (AMD EPYC).", "r²SCAN relaxation of the glass in our DFT code, 6 runs (100 atoms): 181 to 784 s each on 16 vCPUs (AMD EPYC, Intel Xeon).", "levels of the glass in our DFT code, once with HSE06 and twice with dielectric-dependent PBE0, 6 runs (100 atoms): 412 to 674 s each on 16 vCPUs (AMD EPYC, Intel Xeon).", "melt and quench of the insulator on the channel with PET-MAD, 10 runs (293 atoms): 895 to 1,845 s each on 16 vCPUs (AMD EPYC, Intel Xeon).", "r²SCAN relaxation of the stack in our DFT code, 10 runs (383 atoms): 543 to 1,106 s each on 16 vCPUs (AMD EPYC, Intel Xeon)."]}